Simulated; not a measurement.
{"formula": "C11H12ClNO4", "space_group": "P-1", "property": "orbital make-up of the electronic states", "method": {"name": "r²SCAN+rVV10, with Löwdin's projections of the states", "program": "our DFT code", "known_error": "In our tests on 61 crystals, our DFT code and VASP agreed within 0.05 eV on a centre and 1 point on a share nine times in ten, but another choice of orbitals often changes a share by 10 to 60% of itself, and typically moves a centre by 0.1 eV, or by 0.3 for an early metal's d and 0.7 for a metal's p."}, "notes": ["Our DFT code projects the states on free atoms' orbitals, made orthogonal by Löwdin's method, and our own script averages over energy, so counts and shares are approximate.", "A shell's centre is the mean energy of the middle 80% of its filled states, over all its element's atoms, and its marks are the means around their 10% and 90% points. Its count includes its share of the bonds, so a formally empty shell has one too.", "Energies are from the valence-band top, and states are counted down to −12 eV. A shell may have gaps between its marks, so its centre is a mean and needn't be a level. Weight in a distant band can pull a mark far out, and the centre too.", "The shares of the highest filled and the lowest empty state are means over any states that are degenerate with them. Those within 0.3 eV can differ, since a flatter band nearby can outweigh that state.", "The rest of the states lies in shells that aren't named, such as most elements' outer s, or in no orbital, as between the atoms.", "The remaining notes are on the crystal's structure and ground state.", "In a crystal of molecules, the gap in r²SCAN+rVV10 was typically 35 to 45% narrower than by G₀W₀ in our tests."], "caution": "Some of these results are doubtful; see the notes after them.", "values": {"filled_shells": {"C 2p": {"electrons_per_atom": 2.6, "centre_eV": -5.09, "lower_mark_eV": -9.4, "upper_mark_eV": -1.3}, "H 1s": {"electrons_per_atom": 0.6, "centre_eV": -5.93, "lower_mark_eV": -10.1, "upper_mark_eV": -3.4}, "O 2p": {"electrons_per_atom": 4.7, "centre_eV": -4.27, "lower_mark_eV": -8.4, "upper_mark_eV": -1.3}, "N 2p": {"electrons_per_atom": 3.5, "centre_eV": -6.83, "lower_mark_eV": -11.1, "upper_mark_eV": -2.6}, "Cl 3p": {"electrons_per_atom": 5.7, "centre_eV": -0.91, "lower_mark_eV": -1.8, "upper_mark_eV": -0.7}}, "shares_within_0.3_eV_of_the_valence_band_top_percent": {"C 2p": 70, "O 2p": 21, "N 2p": 5, "Cl 3p": 3, "the rest": 1}, "shares_within_0.3_eV_of_the_conduction_band_bottom_percent": {"C 2p": 72, "N 2p": 14, "O 2p": 9, "H 1s": 1, "the rest": 3}, "shares_of_the_highest_filled_state_percent": {"C 2p": 73, "O 2p": 20, "N 2p": 4, "Cl 3p": 1, "the rest": 1}, "shares_of_the_lowest_empty_state_percent": {"C 2p": 74, "N 2p": 13, "O 2p": 8, "H 1s": 1, "the rest": 4}}, "structure": {"cell": {"a": 6.962, "b": 9.346, "c": 9.554, "alpha": 95.98, "beta": 110.75, "gamma": 107.89}, "sites": [["C", "2i", 0.0174, 0.2004, 0.2618], ["C", "2i", 0.092, 0.3172, 0.1906], ["C", "2i", 0.1058, 0.9637, 0.8233], ["C", "2i", 0.1753, 0.3872, 0.4988], ["C", "2i", 0.2042, 0.4682, 0.2728], ["C", "2i", 0.2136, 0.419, 0.6568], ["C", "2i", 0.251, 0.5079, 0.4313], ["C", "2i", 0.3239, 0.5724, 0.7429], ["C", "2i", 0.3452, 0.6054, 0.9023], ["C", "2i", 0.3661, 0.6614, 0.5225], ["C", "2i", 0.3999, 0.6923, 0.6742], ["H", "2i", 0.0107, 0.8463, 0.5406], ["H", "2i", 0.0108, 0.9874, 0.1591], ["H", "2i", 0.053, 0.2851, 0.0687], ["H", "2i", 0.1659, 0.3483, 0.8216], ["H", "2i", 0.1855, 0.0324, 0.7602], ["H", "2i", 0.2274, 0.9718, 0.9368], ["H", "2i", 0.2294, 0.9343, 0.4128], ["H", "2i", 0.2562, 0.5587, 0.2168], ["H", "2i", 0.3573, 0.0257, 0.5846], ["H", "2i", 0.4226, 0.7524, 0.4686], ["H", "2i", 0.4219, 0.775, 0.07], ["H", "2i", 0.4845, 0.8103, 0.7439], ["O", "2i", 0.1377, 0.3012, 0.7139], ["O", "2i", 0.2103, 0.9826, 0.4997], ["O", "2i", 0.2678, 0.5036, 0.9615], ["O", "2i", 0.4476, 0.7527, 0.9745], ["N", "2i", 0.0596, 0.2393, 0.4107], ["Cl", "2i", 0.3305, 0.87, 0.22]], "relaxed_in": "r²SCAN+rVV10", "starting_structure": "a measured one from the Crystallography Open Database"}, "ground_state": {"method": "r²SCAN+rVV10", "program": "our DFT code", "energy_above_hull_meV_per_atom": 160, "magnetic_order": "none"}, "notes_on_the_results": {"notes": ["What a shell has below the lowest energy that is counted, as in the 2s bands of N, O and F, is left out, so its count can be short. That limit may run through a band here, so the marks and centres of H 1s and N 2p may depend on it."]}, "run_times": {"this_property": ["Our DFT code, r²SCAN+rVV10 single point with density of states (58 atoms, 36 k-points, 441-point k-mesh for the density of states): 3.1 min on 16 vCPUs (Intel Xeon)."]}}